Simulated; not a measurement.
{"formula": "SrCuW2O8", "space_group": "P-1", "property": "altermagnetism and spin splitting", "method": {"name": "r²SCAN+U (U = 3 eV on Cu and 3 eV on W)", "program": "dft", "known_error": "Its classing of a given order agreed with a second analysis for all 137 antiferromagnets in our tests, so it is as sure as the calculated order and structure."}, "notes": ["In the calculated order, spins are opposed in all of the Cu–Cu pairs at 4.87 Å and in none at 5.90 Å. The real crystal's pattern can be another.", "The values leave out spin–orbit coupling.", "The remaining notes are on the crystal's structure and ground state.", "In our tests on ten oxides and oxychlorides of divalent Cu, the gap in r²SCAN with a U missed measured ones by 0.4 eV on average, and was from 1.0 too narrow to 0.4 too wide.", "r²SCAN+U can choose the wrong magnetic order, or give one to a crystal that really has none."], "structure": {"cell": {"a": 4.865, "b": 5.901, "c": 6.516, "alpha": 71.41, "beta": 90.37, "gamma": 68.4}, "sites": [["Sr", "1a", 0, 0, 0], ["Cu", "1f", 0.5, 0, 0.5], ["W", "2i", 0.249, 0.5253, 0.6591], ["O", "2i", 0.1599, 0.3001, 0.4843], ["O", "2i", 0.2107, 0.3313, 0.9146], ["O", "2i", 0.2947, 0.7914, 0.7151], ["O", "2i", 0.3575, 0.6968, 0.3372]], "relaxed_in": "r²SCAN+U (U = 3 eV on Cu and 3 eV on W)", "starting_structure": "a calculated one from the Alexandria database"}, "values": {"is_altermagnet": false, "largest_spin_moment_within_a_sphere_μB": 0.7}, "ground_state": {"method": "r²SCAN+U", "program": "dft", "energy_above_hull_meV_per_atom": 46, "magnetic_order": "antiferromagnetic"}, "notes_on_the_results": {"notes": ["It isn't an altermagnet, since a translation takes one spin's atoms to the other's, which makes the two spins' bands the same at every k-point. None of the orders that were searched is one."]}}